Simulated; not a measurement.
{"material": "Al0.75Sc0.25N with Zn on 8.33% of the cation sites and Si on 8.33% of the cation sites, stress-free", "series": ["Wurtzites with 4 Zn on cation sites and 4 Si on cation sites, in a cell of 48 formula units, stress-free: the host changes", "Al0.75Sc0.25N with 4 X on cation sites and 4 Si on cation sites, in a cell of 48 formula units, stress-free: the element X changes", "Al0.75Sc0.25N with 4 Zn on cation sites and 4 X on cation sites, in a cell of 48 formula units, stress-free: the element X changes", "Al0.75Sc0.25N with n Zn on cation sites and n Si on cation sites, in a cell of 48 formula units, stress-free: the number n changes"], "method": "Plane-wave PAW DFT in our DFT code, with static nuclei, in a neutral periodic cell of 48 formula units, Al28Sc12Si4Zn4N48. Structures were searched with the learned potential PET-MAD, which also proposed the steps, and relaxed on r²SCAN+rVV10's forces at the k-point (¼, ¼, ¼). Values in r²SCAN, PBEsol and LDA are each relaxed again in that functional, on its own lattice, and HSE06's are single points on the r²SCAN+rVV10 structures. Energies, gaps and charges are taken on four k-points that include Γ, after a search for lower electronic states, which also tries spin in the main method, and in the others if the gap is narrow. A gap is between the last filled and the first empty level there, a defect's included. The smooth cutoff is centred at 570 eV, or 510 eV in HSE06. The cell's size and c/a are free, and it keeps its hexagonal or cubic shape. The cations are in one fixed quasi-random arrangement. Coordinations are Hoppe's effective ones, with their weighted bond lengths. The layered structure is the wurtzite's own cell, relaxed with each column's mean buckling held at zero, so it needn't be a minimum. Rock salt and zinc blende have a quasi-random arrangement of their own. Two cells' levels are lined up by the mean electrostatic potential at their N atoms. There is no vibrational, surface or interface energy.", "known_errors": ["The checks against measurements give mean differences, for r²SCAN+rVV10 unless another method is named. Our marks were set beforehand. A value's is in brackets, and changes between compositions or stresses have to be within 50% of their size, with 80% going the right way.", "The lattice constant a, against AlScN and GaScN films: 0.8% off on 13 values (mark 1%); the changes are 31% off; 9 of 9 go the right way. This met our marks.", "The ratio c/a, against AlScN, AlBN, GaScN and ZnMgO films: 0.9% off on 20 values (mark 1.5%); the changes are 33% off; 12 of 12 go the right way. This met our marks.", "The HSE06 gap, against AlScN, AlBN, AlYN and ZnMgO films: 12% off on 13 values (mark 10%); the changes are 39% off; 7 of 8 go the right way. This missed our marks.", "The dopant's share past which rock salt is lower than wurtzite, against where it first appears in films: 33% off on 4 values (mark 25%). This missed our marks. It's 49% against 35 to 40% in AlScN, 37% against 58% in ZnMgO, and 19% against 30% in AlCrN.", "Other dopants weren't checked, nor the effects of vacancies or strain.", "VASP's r²SCAN+rVV10 differs by 1% on 7 energies (of 339 meV per formula unit on average).", "In undoped crystals, on 33 energies (of 350 meV per formula unit on average), the differences from the RPA are 3% for r²SCAN+rVV10, 5% for r²SCAN, 9% for PBEsol, 6% for LDA and 4% for HSE06.", "A doped cell's stress-free phases are searched twice, the second time harder. So a lower form may remain.", "Another quasi-random arrangement of the dopants changed 36 energies between phases by 5% on average, and 27 meV per formula unit at most."], "energy_over_the_wurtzite_phase_meV_per_formula_unit": {"layered hexagonal (held flat)": {"r²SCAN+rVV10": 153.0, "r²SCAN": 163.6, "PBEsol": 114.2, "LDA": 107.4, "HSE06": 151.5, "methods_agree_on_the_sign": "yes"}, "rock salt": {"r²SCAN+rVV10": 251.4, "r²SCAN": 296.8, "PBEsol": 166.6, "LDA": 147.8, "HSE06": 259.5, "methods_agree_on_the_sign": "yes"}, "zinc blende": {"r²SCAN+rVV10": 95.5, "r²SCAN": 94.7, "PBEsol": 86.4, "LDA": 88.8, "HSE06": 101.1, "methods_agree_on_the_sign": "yes"}}, "lowest_of_these": {"r²SCAN+rVV10": "wurtzite", "r²SCAN": "wurtzite", "PBEsol": "wurtzite", "LDA": "wurtzite", "HSE06": "wurtzite"}, "changes": {"from": "AlN with Sc on 25% of the cation sites, stress-free", "the layered hexagonal (held flat) phase's energy over the wurtzite phase's, in meV per formula unit": {"r²SCAN+rVV10": 41.4, "r²SCAN": 41.3, "PBEsol": 39.4, "LDA": 41.0, "HSE06": 41.8, "methods_agree_on_the_sign": "yes"}, "the rock salt phase's energy over the wurtzite phase's, in meV per formula unit": {"r²SCAN+rVV10": 93.7, "r²SCAN": 94.4, "PBEsol": 92.1, "LDA": 94.4, "HSE06": 99.2, "methods_agree_on_the_sign": "yes"}, "the zinc blende phase's energy over the wurtzite phase's, in meV per formula unit": {"r²SCAN+rVV10": -4.3, "r²SCAN": -4.2, "PBEsol": -7.0, "LDA": -7.7, "HSE06": -2.6, "methods_agree_on_the_sign": "yes"}, "the wurtzite phase's gap, in eV": {"r²SCAN+rVV10": -1.11, "r²SCAN": -1.13, "PBEsol": -0.97, "LDA": -0.98, "HSE06": -1.03, "methods_agree_on_the_sign": "yes"}, "the wurtzite phase's last filled and first empty levels, in eV": {"HSE06": [0.84, -0.19]}}, "phases": {"wurtzite": {"search": "PET-MAD relaxed 51 starts, of which 51 kept this phase, and r²SCAN+rVV10 refined 2.", "r²SCAN+rVV10": {"a_A": 3.217, "c_A": 5.005, "c_over_a": 1.556, "mean_u": 0.3903, "least_and_most_buckling_of_a_column_A": [0.33, 0.66], "volume_per_cation_site_A3": 22.44, "by_element": {"Al": {"coordination": 3.9, "bond_A": 1.895, "bader_charge_e": 2.5}, "Si": {"coordination": 3.9, "bond_A": 1.778, "bader_charge_e": 3.14}, "Sc": {"coordination": 3.9, "bond_A": 2.075, "bader_charge_e": 1.89}, "Zn": {"coordination": 3.9, "bond_A": 2.039, "bader_charge_e": 1.09}, "N": {"coordination": 3.6, "bond_A": 1.915, "bader_charge_e": -2.28}}}, "r²SCAN": {"a_A": 3.221, "c_A": 5.018}, "PBEsol": {"a_A": 3.222, "c_A": 5.0}, "LDA": {"a_A": 3.197, "c_A": 4.952}, "gap_eV": {"r²SCAN+rVV10": 2.82, "r²SCAN": 2.84, "PBEsol": 2.46, "LDA": 2.42, "HSE06": 3.78}}, "layered hexagonal (held flat)": {"r²SCAN+rVV10": {"a_A": 3.388, "c_A": 4.277, "c_over_a": 1.262, "mean_u": 0.5, "least_and_most_buckling_of_a_column_A": [0.0, 0.0], "volume_per_cation_site_A3": 21.27, "by_element": {"Al": {"coordination": 4.5, "bond_A": 1.959, "bader_charge_e": 2.51}, "Si": {"coordination": 4.2, "bond_A": 1.83, "bader_charge_e": 3.13}, "Sc": {"coordination": 4.8, "bond_A": 2.107, "bader_charge_e": 1.88}, "Zn": {"coordination": 4.5, "bond_A": 2.081, "bader_charge_e": 1.13}, "N": {"coordination": 4.3, "bond_A": 1.979, "bader_charge_e": -2.29}}}, "r²SCAN": {"a_A": 3.393, "c_A": 4.286}, "PBEsol": {"a_A": 3.395, "c_A": 4.267}, "LDA": {"a_A": 3.369, "c_A": 4.226}, "gap_eV": {"r²SCAN+rVV10": 2.02, "r²SCAN": 2.05, "PBEsol": 1.61, "LDA": 1.52, "HSE06": 2.99}, "last_filled_and_first_empty_levels'_shifts_from_the_wurtzite_phase_eV": {"HSE06": [0.69, -0.1]}}, "rock salt": {"search": "PET-MAD relaxed 51 starts, of which 51 kept this phase, and r²SCAN+rVV10 refined 2.", "r²SCAN+rVV10": {"a_A": 4.18, "volume_per_cation_site_A3": 18.26, "by_element": {"Al": {"coordination": 5.8, "bond_A": 2.049, "bader_charge_e": 2.53}, "Sc": {"coordination": 5.8, "bond_A": 2.157, "bader_charge_e": 1.89}, "Zn": {"coordination": 5.7, "bond_A": 2.155, "bader_charge_e": 1.15}, "Si": {"coordination": 5.8, "bond_A": 1.963, "bader_charge_e": 3.08}, "N": {"coordination": 5.6, "bond_A": 2.066, "bader_charge_e": -2.3}}}, "r²SCAN": {"a_A": 4.186}, "PBEsol": {"a_A": 4.18}, "LDA": {"a_A": 4.144}, "gap_eV": {"r²SCAN+rVV10": 1.29, "r²SCAN": 1.32, "PBEsol": 0.92, "LDA": 0.82, "HSE06": 2.27}, "last_filled_and_first_empty_levels'_shifts_from_the_wurtzite_phase_eV": {"HSE06": [1.22, -0.3]}}, "zinc blende": {"search": "PET-MAD relaxed 51 starts, of which 51 kept this phase, and r²SCAN+rVV10 refined 2.", "r²SCAN+rVV10": {"a_A": 4.489, "volume_per_cation_site_A3": 22.61, "by_element": {"Al": {"coordination": 3.9, "bond_A": 1.903, "bader_charge_e": 2.48}, "Sc": {"coordination": 3.9, "bond_A": 2.058, "bader_charge_e": 1.86}, "Zn": {"coordination": 4.0, "bond_A": 2.029, "bader_charge_e": 1.06}, "Si": {"coordination": 3.9, "bond_A": 1.781, "bader_charge_e": 3.12}, "N": {"coordination": 3.7, "bond_A": 1.919, "bader_charge_e": -2.26}}}, "r²SCAN": {"a_A": 4.495}, "PBEsol": {"a_A": 4.491}, "LDA": {"a_A": 4.454}, "gap_eV": {"r²SCAN+rVV10": 2.46, "r²SCAN": 2.5, "PBEsol": 2.03, "LDA": 2.02, "HSE06": 3.2}, "last_filled_and_first_empty_levels'_shifts_from_the_wurtzite_phase_eV": {"HSE06": [0.12, -0.47]}}}, "r²SCAN+rVV10_structure_of_the_wurtzite_phase": {"cell_A": [[9.652, 0.0, 0.0], [0.0, 11.145, 0.0], [0.0, 0.0, 10.011]], "fractional_positions": {"Al": "0.0009 0.0034 0.0015; 0.1614 0.2480 0.0006; 0.0000 0.1646 0.2498; 0.1591 0.4086 0.2460; 0.9960 0.0002 0.5016; 0.9911 0.1692 0.7525; 0.9979 0.4972 0.9950; 0.1579 0.9204 0.2591; 0.9943 0.4953 0.5031; 0.1563 0.7520 0.5071; 0.9901 0.6648 0.7473; 0.1597 0.9204 0.7487; 0.3279 0.1736 0.2616; 0.5012 0.4118 0.2615; 0.5079 0.2523 0.5001; 0.3301 0.4967 0.0060; 0.5016 0.7472 0.9952; 0.5102 0.9194 0.2573; 0.5147 0.7476 0.5052; 0.5090 0.9119 0.7479; 0.8376 0.2474 0.0002; 0.6690 0.1623 0.2587; 0.8316 0.2535 0.5025; 0.6721 0.1660 0.7506; 0.8389 0.7499 0.9966; 0.8379 0.9201 0.2517; 0.6775 0.5035 0.5024; 0.8394 0.9160 0.7501", "Si": "0.1528 0.2545 0.5019; 0.1551 0.4136 0.7536; 0.8385 0.4160 0.7577; 0.6823 0.6723 0.7576", "Sc": "0.1549 0.7506 0.9936; 0.3312 0.9976 0.0103; 0.5016 0.2550 0.0051; 0.3367 0.9930 0.4820; 0.3297 0.1618 0.7362; 0.5021 0.4208 0.7392; 0.3336 0.6749 0.2492; 0.3205 0.4972 0.4839; 0.3301 0.6696 0.7387; 0.6734 0.9951 0.9874; 0.8342 0.4148 0.2452; 0.6728 0.6706 0.2445", "Zn": "0.0017 0.6673 0.2555; 0.6758 0.9991 0.5057; 0.6643 0.5013 0.9975; 0.8375 0.7516 0.4954", "N": "0.0031 0.0057 0.1918; 0.1638 0.2463 0.1910; 0.0062 0.1712 0.4473; 0.1411 0.3982 0.4374; 0.9984 0.0089 0.6909; 0.1430 0.2652 0.6826; 0.9999 0.1682 0.9403; 0.1624 0.4121 0.9306; 0.0127 0.4940 0.1778; 0.1674 0.7667 0.1946; 0.0137 0.6520 0.4585; 0.1499 0.9115 0.4468; 0.9974 0.4872 0.7010; 0.1460 0.7566 0.7014; 0.9840 0.6522 0.9325; 0.1567 0.9275 0.9347; 0.3333 0.0063 0.2302; 0.4979 0.2465 0.2175; 0.3161 0.1906 0.4603; 0.5125 0.4174 0.4598; 0.3361 0.9801 0.6936; 0.5129 0.2432 0.6894; 0.3219 0.1721 0.9417; 0.4859 0.4242 0.9378; 0.3295 0.4837 0.2063; 0.5017 0.7661 0.1809; 0.3344 0.6811 0.4712; 0.5128 0.9026 0.4424; 0.2989 0.4862 0.6917; 0.5306 0.7420 0.6965; 0.3391 0.6575 0.9514; 0.4951 0.9041 0.9334; 0.6682 0.0030 0.1980; 0.8344 0.2359 0.1894; 0.6710 0.1766 0.4460; 0.8341 0.4156 0.4541; 0.6733 0.0003 0.7159; 0.8323 0.2635 0.6957; 0.6789 0.1755 0.9363; 0.8431 0.4080 0.9315; 0.6522 0.4918 0.1956; 0.8422 0.7638 0.1812; 0.6630 0.6583 0.4474; 0.8450 0.9227 0.4368; 0.7000 0.5131 0.7009; 0.8284 0.7490 0.7047; 0.6705 0.6759 0.9328; 0.8549 0.9103 0.9374"}}, "run_times": ["one phase's search with PET-MAD, and its r²SCAN+rVV10 relaxations in our DFT code, 6 runs (96 atoms): 140 to 390 s each on 8 vCPUs (Intel Xeon).", "one route's r²SCAN+rVV10 relaxations and elastic bands in our DFT code, with starts and steps from PET-MAD (96 atoms): 500 s on 8 vCPUs (AMD EPYC).", "r²SCAN+rVV10 single points in our DFT code, with a search for lower electronic states and Bader charges (96 atoms): 610 s on 8 vCPUs (AMD EPYC).", "the phases, bands and saddle relaxed again in r²SCAN, in our DFT code, with steps from PET-MAD (96 atoms): 775 s on 8 vCPUs (Intel Xeon).", "r²SCAN single points in our DFT code, with a search for lower electronic states (96 atoms): 363 s on 8 vCPUs (Intel Xeon).", "the phases, bands and saddle relaxed again in PBEsol, in our DFT code, with steps from PET-MAD (96 atoms): 735 s on 8 vCPUs (Intel Xeon).", "PBEsol single points in our DFT code, with a search for lower electronic states (96 atoms): 161 s on 8 vCPUs (Intel Xeon).", "the phases, bands and saddle relaxed again in LDA, in our DFT code, with steps from PET-MAD (96 atoms): 654 s on 8 vCPUs (Intel Xeon).", "LDA single points in our DFT code, with a search for lower electronic states (96 atoms): 93 s on 8 vCPUs (AMD EPYC).", "HSE06 single points in our DFT code, with a search for lower electronic states (96 atoms): 37 s on one H100."]}